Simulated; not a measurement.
{"material": "amorphous Sr₀.₈Y₀.₂O₁.₁ on GaN", "family": "amorphous insulators on GaN and silicon carbide", "design": {"channel": "GaN", "host": "Sr", "guest": "Y", "share": 0.2, "nitrogen": 0}, "what": "one cell of amorphous Sr₀.₈Y₀.₂O₁.₁", "formula": "Sr40Y10O55", "method": "Quenched from the melt with the learned potential PET-MAD, which also gave the vibrations, and relaxed with its cell in r²SCAN (our DFT code). The gap with vibrations is from one snapshot, so its difference from the gap at rest is noisy. A gap is at Γ. It passes over one filled level for every 20 anions, and up to as many empty ones that are spread over fewer than ten atoms. Our DFT code is version 0.2.0, and VASP is version 6.6.1, in our patched build r10. PET-MAD gives forces in two ways, as the gradient of its energy and by a quicker direct prediction, which needn't agree with it. This cell was quenched with the gradient, and the glasses in the method's own check against measurements with the direct forces. The optical permittivity is from r²SCAN in VASP.", "check_against_measurements": {"summary": "Barriers for holes were compared with 18 photoemission values from three groups, mostly of simple oxides on GaN. A change of insulator within one group's values was 0.63 eV off, against 1.03 eV for predicting no change, but among the metal oxides alone it was hardly better than predicting no change. Barriers for electrons failed the same check (1.6 eV off, no better than no change), and oxynitrides, the interface's own dipole and the other properties are unchecked.", "properties": {"barrier for holes": {"bar": "missed, with an error in a change of 0.63 eV, where 0.5 was allowed and predicting no change gives 1.03", "least_change_taken_as_resolved": "0.65 eV"}}, "failed": {"barrier for electrons": "an error in a change of 1.63 eV, against a bar of 0.50 and 1.60 for predicting no change"}}, "known_limit": "Against 12 measured cases on GaN and SiC, ten of this method's conduction edges were within about 0.8 eV, as often high as low. MgO's was about 3 eV too low, and that of an oxide of Al and Ti 1.5 eV too high. So a change in the barrier for electrons between insulators was no better than predicting none.", "caveats": ["By our own rule, a cell is partly crystallised if its cations' strongest Bragg peak is over half a perfect crystal's. Glassy ones have 0.15 to 0.4 of it, and some lie between.", "The hybrid's gaps of these glasses can miss those of real films by about 2 eV either way. Silica's is 9.9 eV against a measured 8.9 (Afanas'ev and Stesmans, 2000), and MgO's barriers on GaN are 2.3 eV for holes and 0.1 for electrons, against a measured 1.2 and 2.8 (Supardan and colleagues, 2019)."], "quench_ps": 13.8, "partly_crystallised": false, "density_g_cm3": 4.433, "optical_permittivity_zz": 3.38, "gap_ev": {"r2scan": 2.983, "hse06": 3.912, "dielectric_dependent_pbe0": 5.021, "dielectric_dependent_pbe0_with_vibrations": 4.775}, "cations": {"Sr": {"anions_around": 5.175, "median_bond_angstrom": 2.507}, "Y": {"anions_around": 5.1, "median_bond_angstrom": 2.227}}, "largest_force_left_ev_angstrom": 0.043, "structure_from_learned_potential": {"lattice_angstrom": [[12.599, 0.0, 0.0], [0.0, 12.599, 0.0], [0.0, 0.0, 12.599]], "sites_fractional": [["O", 0.6133, 0.0986, 0.7581], ["Y", 0.9995, 0.1199, 0.5692], ["O", 0.7525, 0.8172, 0.6667], ["Y", 0.3099, 0.9975, 0.958], ["O", 0.6475, 0.3606, 0.5196], ["O", 0.2678, 0.977, 0.1359], ["Sr", 0.9216, 0.577, 0.3961], ["Sr", 0.1086, 0.6066, 0.1713], ["Sr", 0.9549, 0.3405, 0.7424], ["Sr", 0.1934, 0.2708, 0.0044], ["Sr", 0.3582, 0.6563, 0.6148], ["Sr", 0.1152, 0.619, 0.6895], ["Sr", 0.9108, 0.2916, 0.0488], ["O", 0.2411, 0.5001, 0.5515], ["O", 0.055, 0.2037, 0.4287], ["Y", 0.5917, 0.243, 0.0498], ["Sr", 0.7104, 0.5017, 0.6404], ["O", 0.6239, 0.0028, 0.5008], ["O", 0.3952, 0.5695, 0.009], ["Sr", 0.9214, 0.0902, 0.3172], ["O", 0.9377, 0.2065, 0.8812], ["O", 0.4202, 0.8516, 0.013], ["Sr", 0.4994, 0.1037, 0.6101], ["Sr", 0.0839, 0.3851, 0.5003], ["Y", 0.3648, 0.838, 0.1903], ["O", 0.1247, 0.6794, 0.9874], ["O", 0.1939, 0.7759, 0.6032], ["Y", 0.6939, 0.4673, 0.9312], ["O", 0.4582, 0.1186, 0.0002], ["Sr", 0.2219, 0.5087, 0.9461], ["Sr", 0.4615, 0.4058, 0.53], ["Sr", 0.5807, 0.731, 0.6787], ["O", 0.3159, 0.3498, 0.882], ["Sr", 0.6318, 0.8851, 0.1456], ["O", 0.9014, 0.432, 0.541], ["O", 0.972, 0.7091, 0.8037], ["O", 0.9849, 0.9126, 0.045], ["O", 0.3819, 0.2601, 0.6271], ["Sr", 0.7845, 0.773, 0.8551], ["Y", 0.2781, 0.9141, 0.6862], ["Y", 0.7843, 0.5717, 0.1613], ["O", 0.7391, 0.5419, 0.3265], ["Sr", 0.4359, 0.2154, 0.8261], ["Sr", 0.9729, 0.8447, 0.6449], ["O", 0.0829, 0.4651, 0.7986], ["Sr", 0.546, 0.6831, 0.0334], ["O", 0.9495, 0.7494, 0.4666], ["Sr", 0.3181, 0.7326, 0.8963], ["O", 0.8365, 0.4754, 0.0245], ["O", 0.8991, 0.9906, 0.5173], ["Sr", 0.1183, 0.8341, 0.412], ["O", 0.105, 0.4871, 0.3367], ["O", 0.8498, 0.1928, 0.6359], ["Sr", 0.8994, 0.8258, 0.1923], ["O", 0.4172, 0.808, 0.7407], ["O", 0.5146, 0.7259, 0.5011], ["O", 0.4757, 0.9649, 0.2615], ["O", 0.7664, 0.9462, 0.273], ["O", 0.5064, 0.7408, 0.2107], ["O", 0.0179, 0.1697, 0.1609], ["Sr", 0.9788, 0.5532, 0.928], ["O", 0.1041, 0.2474, 0.6552], ["O", 0.7443, 0.1923, 0.0154], ["O", 0.4495, 0.4782, 0.3419], ["Y", 0.098, 0.0167, 0.1306], ["O", 0.6222, 0.4368, 0.1064], ["Sr", 0.2431, 0.1487, 0.5538], ["Sr", 0.0736, 0.0858, 0.8133], ["Sr", 0.2734, 0.5649, 0.3762], ["Sr", 0.7385, 0.2297, 0.815], ["O", 0.2898, 0.5823, 0.7781], ["O", 0.0858, 0.4254, 0.07], ["Sr", 0.1167, 0.3184, 0.242], ["Sr", 0.2403, 0.3829, 0.712], ["O", 0.5206, 0.536, 0.6565], ["Sr", 0.847, 0.0297, 0.9657], ["O", 0.1683, 0.0895, 0.9754], ["Sr", 0.5387, 0.963, 0.8714], ["O", 0.7784, 0.2263, 0.3515], ["O", 0.1214, 0.012, 0.6327], ["O", 0.2881, 0.2924, 0.1671], ["Sr", 0.7836, 0.8559, 0.4531], ["Sr", 0.4723, 0.8964, 0.4409], ["O", 0.7815, 0.4179, 0.79], ["Sr", 0.5648, 0.6312, 0.3489], ["O", 0.9386, 0.9416, 0.8157], ["Y", 0.0522, 0.8242, 0.9108], ["O", 0.3585, 0.042, 0.7921], ["O", 0.7302, 0.7193, 0.1068], ["Y", 0.8009, 0.2944, 0.5043], ["O", 0.5506, 0.2265, 0.2167], ["Sr", 0.7527, 0.0116, 0.6531], ["O", 0.9336, 0.6387, 0.2114], ["O", 0.6968, 0.9107, 0.9556], ["O", 0.2452, 0.7384, 0.2865], ["Sr", 0.4247, 0.4316, 0.1537], ["Sr", 0.3892, 0.1256, 0.1869], ["Sr", 0.644, 0.3703, 0.3048], ["O", 0.5804, 0.335, 0.8952], ["O", 0.0376, 0.9407, 0.2747], ["O", 0.6388, 0.6191, 0.8652], ["Sr", 0.4579, 0.4929, 0.8349], ["O", 0.353, 0.9958, 0.5478], ["O", 0.2024, 0.8866, 0.8565], ["Sr", 0.6435, 0.0863, 0.3272]]}, "structure_after_r2scan": {"lattice_angstrom": [[12.481, -0.405, 0.101], [-0.405, 12.598, 0.446], [0.101, 0.446, 12.592]], "sites_fractional": [["O", 0.6158, 0.1044, 0.7515], ["Y", 0.006, 0.1271, 0.5667], ["O", 0.7594, 0.8281, 0.6714], ["Y", 0.3122, 0.9969, 0.9654], ["O", 0.6421, 0.3331, 0.5298], ["O", 0.2598, 0.9696, 0.1416], ["Sr", 0.9233, 0.5767, 0.3953], ["Sr", 0.1039, 0.6121, 0.1653], ["Sr", 0.9533, 0.3391, 0.7335], ["Sr", 0.1994, 0.2572, 0.0163], ["Sr", 0.3602, 0.6657, 0.61], ["Sr", 0.1115, 0.6363, 0.6928], ["Sr", 0.9076, 0.2844, 0.0499], ["O", 0.2675, 0.5064, 0.5364], ["O", 0.0636, 0.2153, 0.4233], ["Y", 0.5787, 0.2414, 0.057], ["Sr", 0.7186, 0.488, 0.6326], ["O", 0.6302, 0.02, 0.4982], ["O", 0.3898, 0.5655, 0.0009], ["Sr", 0.9233, 0.0842, 0.3212], ["O", 0.9283, 0.1996, 0.8813], ["O", 0.4165, 0.8509, 0.0153], ["Sr", 0.5247, 0.1458, 0.5914], ["Sr", 0.0955, 0.3964, 0.4957], ["Y", 0.3539, 0.8292, 0.1933], ["O", 0.1277, 0.6726, 0.9752], ["O", 0.212, 0.7871, 0.5947], ["Y", 0.6938, 0.4692, 0.9335], ["O", 0.4358, 0.1309, 0.0146], ["Sr", 0.2158, 0.5006, 0.9397], ["Sr", 0.4605, 0.4221, 0.5325], ["Sr", 0.5928, 0.7258, 0.6777], ["O", 0.3128, 0.3489, 0.8789], ["Sr", 0.6267, 0.8913, 0.145], ["O", 0.9056, 0.4315, 0.5392], ["O", 0.9714, 0.7121, 0.804], ["O", 0.9792, 0.8975, 0.0502], ["O", 0.3814, 0.2706, 0.6329], ["Sr", 0.7884, 0.7788, 0.8554], ["Y", 0.285, 0.9283, 0.6832], ["Y", 0.7754, 0.5608, 0.1677], ["O", 0.7434, 0.5183, 0.3347], ["Sr", 0.4334, 0.2172, 0.8236], ["Sr", 0.9661, 0.8549, 0.6449], ["O", 0.0818, 0.4683, 0.7868], ["Sr", 0.5374, 0.6845, 0.0406], ["O", 0.9412, 0.7445, 0.4744], ["Sr", 0.3171, 0.7334, 0.8922], ["O", 0.8327, 0.4766, 0.032], ["O", 0.9014, 0.997, 0.5163], ["Sr", 0.1163, 0.8309, 0.412], ["O", 0.1163, 0.488, 0.325], ["O", 0.8572, 0.1961, 0.6266], ["Sr", 0.8887, 0.8201, 0.2099], ["O", 0.4314, 0.8179, 0.7241], ["O", 0.5809, 0.7494, 0.4856], ["O", 0.4725, 0.9424, 0.2666], ["O", 0.7635, 0.9466, 0.2695], ["O", 0.4463, 0.6891, 0.2161], ["O", 0.0205, 0.1609, 0.1534], ["Sr", 0.9756, 0.5432, 0.9198], ["O", 0.1072, 0.2534, 0.652], ["O", 0.7277, 0.1791, 0.0243], ["O", 0.4669, 0.4712, 0.3433], ["Y", 0.0916, 0.008, 0.1293], ["O", 0.6153, 0.4331, 0.1077], ["Sr", 0.2522, 0.1655, 0.544], ["Sr", 0.0748, 0.0926, 0.8098], ["Sr", 0.2951, 0.5744, 0.3508], ["Sr", 0.7329, 0.2303, 0.8275], ["O", 0.2933, 0.5889, 0.7706], ["O", 0.0796, 0.4105, 0.0614], ["Sr", 0.1102, 0.3168, 0.2419], ["Sr", 0.2411, 0.3908, 0.7093], ["O", 0.5343, 0.5409, 0.6564], ["Sr", 0.8466, 0.024, 0.969], ["O", 0.1657, 0.0805, 0.9705], ["Sr", 0.5358, 0.9479, 0.8474], ["O", 0.7865, 0.2296, 0.343], ["O", 0.1289, 0.0201, 0.6334], ["O", 0.2867, 0.2862, 0.1804], ["Sr", 0.7686, 0.8514, 0.4639], ["Sr", 0.4784, 0.9052, 0.4598], ["O", 0.7912, 0.4255, 0.7966], ["Sr", 0.5845, 0.6405, 0.3343], ["O", 0.9395, 0.9399, 0.8209], ["Y", 0.0516, 0.8227, 0.9129], ["O", 0.3698, 0.0372, 0.8001], ["O", 0.6951, 0.7082, 0.1636], ["Y", 0.8036, 0.2947, 0.4927], ["O", 0.5418, 0.214, 0.2262], ["Sr", 0.7531, 0.022, 0.6469], ["O", 0.9272, 0.6366, 0.2069], ["O", 0.6891, 0.8973, 0.9585], ["O", 0.219, 0.7385, 0.2837], ["Sr", 0.4215, 0.4379, 0.1576], ["Sr", 0.3754, 0.1155, 0.2083], ["Sr", 0.6253, 0.3609, 0.3128], ["O", 0.5797, 0.335, 0.8969], ["O", 0.0286, 0.9384, 0.281], ["O", 0.6393, 0.6241, 0.8785], ["Sr", 0.4584, 0.4954, 0.8384], ["O", 0.3672, 0.0255, 0.5453], ["O", 0.2052, 0.8827, 0.8518], ["Sr", 0.6532, 0.0868, 0.3162]]}, "run_times": ["r²SCAN and HSE06 on the channel's crystal in our DFT code (4 atoms): 11 s on 16 vCPUs (Intel Xeon).", "melt and quench of the insulator on the channel with PET-MAD, 10 runs (282 atoms): 878 to 1,743 s each on 16 vCPUs (AMD EPYC, Intel Xeon).", "r²SCAN relaxation of the stack in our DFT code, 10 runs (372 atoms): 611 to 2,356 s each on 16 vCPUs (Intel Xeon).", "melt, quench and vibrations of the glass with PET-MAD, on its energy's gradient, 6 runs (105 atoms): 1,993 to 2,174 s each on 4 vCPUs (Intel Xeon).", "r²SCAN relaxation of the glass in our DFT code, 6 runs (105 atoms): 148 to 606 s each on 16 vCPUs (AMD EPYC, Intel Xeon).", "levels of the glass in our DFT code, once with HSE06 and twice with dielectric-dependent PBE0, 6 runs (105 atoms): 276 to 524 s each on 16 vCPUs (AMD EPYC, Intel Xeon)."]}